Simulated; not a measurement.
{"formula": "Rb3SrMn2F9", "space_group": "P-3m1", "property": "magnetocrystalline anisotropy and orbital moments", "method": {"name": "r²SCAN with spin–orbit coupling, in the projected form, by second variation", "program": "dft", "known_error": "On insulators with first-row d³ or high-spin d⁵ ions in our tests, it missed the measured anisotropy by up to 0.35 meV per magnetic atom. On eight of those in the DFT code, second variation missed by up to 0.13 meV, which was half of that crystal's measured value, and gave the wrong sign for one with a tiny anisotropy. r²SCAN has no unique form for spins that can tilt. On 60 random magnets with small cells, in the DFT code but with older PAW data and coarser k-meshes, the spin–orbit part in its multicollinear form, which we trust less, differed from the projected form's by a median of 21%, and had the other sign for 6. In the projected form, second variation came within 10% of self-consistent runs for 56 of the 58 of those that had both."}, "notes": ["In the calculated order, spins are opposed in all of the Mn–Mn pairs at 4.29 Å and in none at 6.19 Å. The real crystal's pattern can be another.", "The anisotropy is for 0 K, and includes the dipolar energy. We haven't tested the orbital moments against measurements.", "An element's sites are numbered as they come in the structure.", "The remaining notes are on the crystal's structure and ground state.", "In our tests on five chlorides and bromides, the gap in r²SCAN with a U was up to 1.5 eV too narrow. We have tested no fluoride, whose gap may be several eV too narrow.", "r²SCAN+U can choose the wrong magnetic order, or give one to a crystal that really has none."], "caution": "Some of these results are doubtful; see the notes after them.", "values": {"anisotropy_constant_MJ_per_m3": -0.021, "anisotropy_energy_meV_per_magnetic_atom": -0.017, "easy_plane_at_right_angles_to": "c", "direction_is_clear_of_the_known_error": false, "orbital_moments_μB": {"spins along c": {"Mn": 0.002}, "spins along a": {"Mn": 0.002}}}, "structure": {"cell": {"a": 6.187, "c": 7.684}, "sites": [["Rb", "1a", 0, 0, 0], ["Rb", "2d", "1/3", "2/3", 0.3169], ["Sr", "1b", 0, 0, 0.5], ["Mn", "2d", "1/3", "2/3", 0.8453], ["F", "3e", 0.5, 0, 0], ["F", "6i", 0.1752, 0.8248, 0.6849]], "relaxed_in": "r²SCAN+U (U = 1.7 eV on Mn)", "starting_structure": "a calculated one from the Alexandria database"}, "ground_state": {"method": "r²SCAN+U", "program": "dft", "energy_above_hull_meV_per_atom": 32, "magnetic_order": "antiferromagnetic"}, "notes_on_the_results": {"notes": ["Spin–orbit coupling is added to the collinear state by second variation. In r²SCAN the spin moments within atomic spheres are Mn ±4.22, F2 ±0.03 μB. This calculation leaves out the U, so its moments and gap differ from the ground state's. Without spin–orbit coupling, and on a rough k-mesh, the gap is about 3.4 eV.", "The spins come out lying in the plane at right angles to c. Along c they cost 0.0171 meV per magnetic atom more, so K = −0.0215 MJ/m³. K is less than semilocal functionals usually miss by in an insulator, so which direction is easier isn't settled.", "In meV per magnetic atom, the energy along a less that along c is made of −0.0011 from spin–orbit coupling in second variation and −0.0160 from the dipolar fields between the atoms (without a sample's shape). Half the change in each element's spin–orbit energy is Rb −0.0002, Sr +0.0000, Mn −0.0013, F +0.0005. That splits what two elements cause together equally between them, and would add up to the first part if second order were exact.", "Orbital moments are means over a site's atoms, projected on orthogonalised (Löwdin) atomic orbitals, in second variation, and positive where parallel to the atom's spin.", "The dipolar part is summed over the spin density of the run without spin–orbit coupling. It leaves out each atom's field on itself, taking an atom to be all the points that lie nearest to it. With touching spheres as the atoms, it would be −0.0151 meV per magnetic atom, in place of −0.0160.", "In its projected form, r²SCAN sees the spin density only along the direction that is being tested, so a tilt of the spins away from that direction has no exchange field.", "The finest k-mesh has 288 points, with a smearing of 0.05 eV. The directions are compared by their free energies at that smearing. The PAW data and the cutoff, of 627 eV, are the defaults of the DFT code."]}, "run_times": {"this_property": ["r²SCAN single point (15 atoms, 36 k-points, spin-polarised): 23 s on 4 vCPUs (Intel Xeon).", "NumPy and SciPy, dipolar sum over the spin density: 21 s on 4 vCPUs (Intel Xeon).", "r²SCAN single point with force-theorem magnetic anisotropy, continued from the converged state, 2 runs (15 atoms, 36 k-points, spin-polarised): 50 s and 2.4 min (288-point k-mesh for the non-self-consistent bands) on 4 vCPUs (Intel Xeon).", "Together these used 16 vCPU-minutes."]}}